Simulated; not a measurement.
{"formula": "CsCuHgF6", "space_group": "Imma", "property": "refractive index and optical absorption", "method": {"name": "r²SCAN by independent particles, moved to HSE06's gap, without excitons, local fields, phonons or spin–orbit coupling", "program": "dft", "known_error": "We have no test on magnets, and in our tests on 54 other crystals with direct gaps over 1.2 eV, it missed the refractive index measured below the gap by 3% on average."}, "notes": ["Spin–orbit coupling, which is left out, narrows the band gap by an estimated 0.09 eV, and may move the onsets by as much.", "The onsets share the error of HSE06's gap. In our tests on 44 magnetic insulators of 3d metals, HSE06 missed the measured gap, mostly an edge of absorption, by 0.7 eV on average, and was usually too wide.", "Coordinates of k are in the reciprocal axes of the conventional cell.", "The remaining notes are on the crystal's structure and ground state.", "r²SCAN can choose the wrong magnetic order, or give one to a crystal that really has none."], "caution": "Some of these results are doubtful; see the notes after them.", "values": {"refractive_index_at_long_wavelengths": 1.72, "electronic_permittivity": 2.94, "refractive_index_at_589_nm": 1.79, "refractive_index_at_589_nm_by_polarisation": {"along a": 1.85, "along b": 1.75, "along c": 1.75}, "birefringence_at_long_wavelengths": 0.071, "birefringence_at_589_nm": 0.105, "abbe_number": null, "onset_of_direct_absorption_at_1_per_μm_eV": 3.06, "onset_above_band_gap_eV": 0.33, "onset_of_direct_absorption_at_10_per_μm_eV": 3.41, "direct_absorption_at_589_nm_per_μm": 0, "efficiency_of_an_ideal_solar_cell_0.5_μm_thick_by_direct_absorption_percent": 4.5}, "structure": {"cell": {"a": 7.475, "b": 7.714, "c": 10.282}, "sites": [["Cs", "4e", 0, 0.25, 0.5997], ["Cu", "4c", 0.25, 0.25, 0.25], ["Hg", "4a", 0, 0, 0], ["F", "4e", 0, 0.25, 0.228], ["F", "4e", 0, 0.25, 0.8967], ["F", "16j", 0.2384, 0.0781, 0.3793]], "relaxed_in": "r²SCAN", "starting_structure": "a calculated one from the Alexandria database"}, "ground_state": {"method": "r²SCAN", "program": "dft", "energy_above_hull_meV_per_atom": 0, "magnetic_order": "antiferromagnetic"}, "notes_on_the_results": {"notes": ["Every transition is moved up by 1.70 eV, which makes the least direct gap 2.74 eV, as in HSE06. That is also its band gap, to within 0.02 eV.", "The transition across r²SCAN's least direct gap, at the zone-boundary point k = (0.5, 0, 0.5), is forbidden or nearly so: its Kane energy 2|p|²/m is under 0.01 eV. No transition at that point up to 3.0 eV higher has a mean Kane energy of 1 eV.", "Direct absorption that is under 1 per μm, but can still matter in a thick piece, begins at the least direct gap of 2.74 eV.", "Some polarisation reaches 1 per μm at 2.88 eV, and at 3.33 eV all of them do, a spread of 0.44 eV. By axis, it is first reached at 2.99 eV along a, 2.88 eV along b and 3.24 eV along c. In between, the strongest absorption falls back to 0.99 per μm, at 2.99 eV.", "Up to 10 eV, the mean ε₂, smoothed by 0.1 eV, has 7 peaks, of which the lowest in energy and the most prominent are 1.0 at 3.5 eV, 4.1 at 4.0 eV, 1.8 at 5.0 eV and 1.6 at 5.6 eV.", "The mean index rises by 0.0699 from 656 to 486 nm, for an Abbe number of 11.3, which doesn't count, since the crystal absorbs at or near those wavelengths.", "Sunlight (AM1.5G) offers 3.7 mA/cm² above the band gap of 2.73 eV, of which a film 500 nm thick on a mirror, with no reflection at its front, absorbs 2.0. With only the radiative loss of a perfect absorber with that gap, a film's efficiency would be 4.5%. That is as uncertain as the absorption near the edge.", "The shift exceeds the gap that it corrects, so the strength of the absorption near the edge is uncertain. Where that absorption is strong, the index is uncertain too, even at long wavelengths. In a magnet one shift for all transitions is crude, and those within an ion's own shell, which colour many such crystals, are missing. If p, d or f levels of Hg form a band edge, spin–orbit coupling mixes them, which can brighten a weak or forbidden transition, though not one that parity forbids, and can shrink the spread between polarisations.", "The remaining notes are on the crystal's structure and ground state.", "Without a U, the gap in r²SCAN of a compound with moments on an open d shell can be several times too narrow."]}, "run_times": {"this_property": ["HSE06 single point with band energies (18 atoms, 3×3×3 k-mesh, bands at 7 k-points, spin-polarised): 55 s on 16 vCPUs (Intel Xeon).", "r²SCAN single point with independent-particle optics (18 atoms, 5×5×5 k-mesh, 151 bands, k·p interpolation between the k-points, spin-polarised): 94 s on 16 vCPUs (Intel Xeon).", "r²SCAN single point with independent-particle optics (18 atoms, 5×5×5 k-mesh, 1 k-point for the optics, 25 empty bands, spin-polarised): 65 s on 16 vCPUs (Intel Xeon).", "Together these used 57 vCPU-minutes."]}}